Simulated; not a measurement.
{"formula": "InAlWO6", "space_group": "P-31c", "property": "band gap under pressure", "method": {"name": "r²SCAN, from cells of slightly less and more volume with the shape and atoms relaxed, at 0 K", "program": "dft", "known_error": "In our tests of r²SCAN on nine mostly stiff crystals without moments, the gap's dE/d ln V was on average 1.0 eV from the measured one and its dE/dP 7 meV per GPa, though a soft crystal's error per GPa can be many times that."}, "notes": ["The slopes leave out spin–orbit coupling, which can change them.", "The remaining notes are on the crystal's structure and ground state.", "In a wide-gap oxide of Ti, V, Nb, Ta, Mo or W, the gap in r²SCAN is typically 0 to 15% below the measured edge of absorption, by our tests."], "structure": {"cell": {"a": 4.982, "c": 9.185}, "sites": [["In", "2b", 0, 0, 0], ["Al", "2c", "1/3", "2/3", 0.25], ["W", "2d", "2/3", "1/3", 0.25], ["O", "12i", 0.0027, 0.36, 0.1375]], "relaxed_in": "r²SCAN", "starting_structure": "a calculated one from the Alexandria database"}, "values": {"gap_slope_with_pressure_meV_per_GPa": 14.9, "gap_slope_with_log_volume_eV": -2.7, "least_direct_gap_slope_with_log_volume_eV": -3.25, "hydrostatic_bulk_modulus_GPa": 182}, "ground_state": {"method": "r²SCAN", "program": "dft", "energy_above_hull_meV_per_atom": 12, "band_gap_eV": 3.06, "band_gap_with_spin_orbit_eV": 3.04, "magnetic_order": "none"}, "notes_on_the_results": {"notes": ["With 2% less and more volume (steps of 0.02 in ln V), and the shape and atoms relaxed, the pressure changes by +3.80 and −3.47 GPa, which is a bulk modulus of 182 GPa. Each 1% of volume changes a by 0.24% and c by 0.53%.", "The r²SCAN gap changes by +51 meV when squeezed and by −57 meV when stretched, so dE/d ln V is −2.70 eV and dE/dP is 14.9 meV per GPa.", "The least direct gap changes by +63 meV when squeezed and by −67 meV when stretched, so its dE/d ln V is −3.25 eV and its dE/dP is 17.9 meV per GPa."]}, "run_times": {"this_property": ["r²SCAN relaxation in a fixed cell, 5 runs (18 atoms, 256 k-points): from 8 s (1 step) to 14 s (4 steps) on 16 vCPUs (AMD EPYC), summing to 57 s.", "r²SCAN single point with band energies, 3 runs (18 atoms, bands at 28 k-points): from 10 s (75 k-points) to 11 s (48 k-points) on 4 vCPUs (AMD EPYC), summing to 31 s.", "Together these used 17 vCPU-minutes."]}}